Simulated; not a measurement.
{"formula": "PdV4S8", "space_group": "I-4m2", "property": "Bader charges", "method": {"name": "r²SCAN, with Bader's analysis of the density", "program": "our DFT code", "known_error": "In our tests on over 100 crystals, our DFT code's and VASP's mean charges of an element differed by 0.01 e in the median, and by about 0.3 e at most, in perchlorates, where our DFT code's match a calculation with all the electrons."}, "notes": ["Sites are numbered by element in the order of the structure's list, and are given only where an element's atoms differ by 0.05 e or more.", "A Bader charge is not an oxidation state: in a salt it's usually smaller, and in an alloy it also counts how the atoms share the space.", "Our own script averages the atoms' charges, and gives any maximum of the density on a bond between two like atoms of a non-metal or metalloid to those atoms.", "Electrons between the atoms, as in an electride, count as an atom's unless the density has a maximum there.", "The remaining notes are on the crystal's structure and ground state.", "Without a U, r²SCAN can turn an insulating sulfide or selenide with moments into a metal, as r²SCAN did GaV₄S₈ in our tests, though most such metals had no gap in HSE06 either.", "r²SCAN can give a metal moments that are too large, or that the real one lacks, and can choose the wrong order."], "caution": "The crystal's structure or ground state is in some doubt; see the notes after the results.", "structure": {"cell": {"a": 7.142, "c": 9.005}, "sites": [["Pd", "2a", 0, 0, 0], ["V", "8i", 0.2199, 0, 0.3838], ["S", "8i", 0.238, 0, 0.6404], ["S", "8i", 0.2911, 0, 0.1153]], "relaxed_in": "r²SCAN", "starting_structure": "a calculated one from the Alexandria database"}, "values": {"mean_charges_e": {"Pd": 0.39, "V": 1.55, "S": -0.82}, "charges_of_unlike_sites_e": {"S1": -0.86, "S2": -0.79}, "mean_basin_volumes_Å3": {"Pd": 18.0, "V": 9.2, "S": 21.9}}, "ground_state": {"method": "r²SCAN", "program": "our DFT code", "energy_above_hull_meV_per_atom": 61, "magnetic_order": "antiferromagnetic"}, "notes_on_the_results": {"notes": ["The remaining notes are on the crystal's structure and ground state.", "The crystal's relaxation began in space group F-43m with 13 atoms in the primitive cell, and didn't keep that symmetry.", "Another structure of this formula, one built by analogy in space group P-1, lies 30 meV per atom below the crystal.", "Against the structure on which the magnetic orders were first compared, the lowest one's relaxation strains the crystal by up to 8.1% and shifts atoms by up to 0.24 Å."]}, "run_times": {"this_property": ["Our DFT code, r²SCAN single point with Bader charges (26 atoms, 216 k-points, spin-polarised): 34 s on 16 vCPUs (AMD EPYC)."]}}